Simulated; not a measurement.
{"formula": "CdIn2GeAs4", "space_group": "I-42m", "property": "point defect", "of": {"defect": "interstitial H"}, "method": {"name": "HSE06 supercell at one k-point, with the atoms held where r²SCAN+rVV10 left them after a search in PBEsol, and corrected for its size", "program": "VASP 6.6.1, with our DFT code for the band gap and the permittivities, and pydefect 0.10.1 for the correction", "known_error": "Hydrogen's levels were 0.09 eV from measured ones on average in eight semiconductors."}, "notes": ["A shallow level's depth isn't the hybrid's own, since the model takes its mass and permittivity from the study in r²SCAN."], "caution": "Some of these results are doubtful; see the notes after them.", "structure": {"cell": {"a": 6.024, "c": 11.69}, "sites": [["Cd", "2a", 0, 0, 0], ["In", "4d", 0, 0.5, 0.25], ["Ge", "2b", 0, 0, 0.5], ["As", "8i", 0.235, 0.235, 0.3811]], "relaxed_in": "r²SCAN+rVV10", "starting_structure": "a calculated one from the Alexandria database"}, "values": {"host_band_gap_eV": 0.47, "stable_charges": [1, 0], "transition_levels": [{"charges": "+1/0", "above_valence_band_eV": 0.47, "below_conduction_band_eV": 0.0, "kind": "shallow donor"}]}, "ground_state": {"method": "r²SCAN+rVV10", "program": "our DFT code", "energy_above_hull_meV_per_atom": 6, "magnetic_order": "none"}, "notes_on_the_results": {"notes": ["Charges from +1 to −1 were calculated, in a supercell of 48 atoms whose images lie 11.2 Å apart. There, at one mean-value k-point, away from Γ, VASP relaxed ten defect structures with PBEsol, and then, with r²SCAN+rVV10, the best at each charge that the defect held. A relaxation stops, often at its first step in the second functional, once it is predicted to gain under 4 meV more in the first or 8 meV in the second, and that gain is counted. One that runs out of steps may have up to 50 meV left. The size correction (after Kumagai and Oba) uses a static permittivity of 15.4 to 15.5 by axis, from our DFT code's perturbation theory with r²SCAN. That functional gives this crystal a direct gap of only 0.16 eV, so the permittivity is a rough one, from a coarse k-mesh that avoids the points of high symmetry.", "VASP then ran HSE06 on two of the defect's structures and on the perfect cell, with the atoms held. Those are the states that were stable in r²SCAN or might become so, and the hybrid hasn't tested any other charge. The valence-band top is the perfect cell's highest level, moved by r²SCAN's step from its k-point to the true top, and the gap of 0.5 eV is HSE06's by our DFT code.", "As the Fermi level rises through the gap, the defect's charge goes from +1 to 0. (+1/0) is shallow: no deeper state of its electron was found, and a hydrogen-like model with a calculated band mass of 0.051 free-electron masses binds it by under 0.01 eV. No negative state was found to be stable in the gap.", "Counting from the valence-band top, the study from r²SCAN+rVV10's energies, in the same gap, has (+1/0) shallow, under 0.01 eV from the conduction-band bottom by a hydrogen-like model.", "At a charge of +1, it has 1 As at 1.54 Å.", "In HSE06 some of the charge is in a band at a charge of 0, so that state is left out.", "These further numbers aren't settled. A state at a charge of 0 isn't counted, since some of the charge is in a band. If it is counted, then by HSE06's own states, at +1 and 0, (+1/0) lies 1.08 eV inside the conduction band. The energy of so spread an electron depends on the cell. At its one k-point, the perfect crystal's lowest empty level lies 1.36 eV above the conduction-band bottom, and the electron gains up to 0.10 eV by exchange with itself.", "Only its likeliest places were calculated, so a lower one may have been missed. With so narrow a gap in r²SCAN the bands are far from parabolic, so the band mass is rough, and so is a shallow level's depth. Only the nearest neighbours are listed, so longer bonds may be left out.", "The remaining notes are on the crystal's structure and ground state.", "In r²SCAN+rVV10, a gap as narrow as this crystal's is often half the real one, or less."]}, "run_times": {"this_property": ["Our DFT code, r²SCAN single point, 2 runs (8 atoms): 11 s (75 k-points) and 14 s (200 k-points) on 4 vCPUs (AMD EPYC).", "Our DFT code, r²SCAN single point with band energies, 5 runs (8 atoms, 5×5×5 k-mesh): from 8 s (bands at 4 k-points) to 22 s (bands at 70 k-points) on 4 vCPUs (AMD EPYC), summing to 64 s.", "Our DFT code, HSE06 single point (8 atoms, 75 k-points): 41 s on 16 vCPUs (AMD EPYC).", "Our DFT code, HSE06 single point with band energies (8 atoms, 75 k-points, bands at 3 k-points): 69 s on 16 vCPUs (AMD EPYC).", "Our DFT code, r²SCAN DFPT permittivity and Born charges with their ground state (8 atoms, 75 k-points): 11 min on 4 vCPUs (AMD EPYC).", "Our DFT code, r²SCAN DFPT Γ-point phonons with their ground state (8 atoms, 75 k-points): 10 min on 16 vCPUs (AMD EPYC).", "pydefect, finite-size charge corrections, 11 runs: 2 to 3 s each on 4 vCPUs, summing to 23 s.", "Its runs, timed or not, include those on the perfect crystal, and the semilocal search for the defect's structures."]}}